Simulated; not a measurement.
{"formula": "BaMn2(PO4)2", "space_group": "C2", "property": "electric field gradients and quadrupole couplings", "method": {"name": "r²SCAN+U (U = 1.7 eV on Mn)", "program": "dft", "known_error": "In our tests on 74 crystals, none a known magnet or with a U, 83 quadrupole couplings lay typically 10% from the measured ones, but small ones can be far off, and in four salts with nearly degenerate d orbitals Fe's Mössbauer splittings were mostly 1.6 to 3 times too large."}, "notes": ["The gradients are for atoms at rest. Vzz is the tensor's principal value of largest size. A coupling is the size of eQVzz/h, for the isotope's tabulated quadrupole moment Q (Stone, IAEA, INDC(NDS)-0833, 2021). A site's number counts its element's sites in the structure's order.", "The gradients are those of the magnetic state, whose order, uneven filling of the orbitals or slight distortion can give a site a gradient or an asymmetry that the structure's symmetry forbids. Where it makes a site's atoms differ, the largest is given. An NQR line leaves out the hyperfine field of that order, which would split it.", "The remaining notes are on the crystal's structure and ground state.", "In our tests on oxides of divalent Mn or Ni, the gap in r²SCAN with a U was mostly too narrow, by up to 1.8 eV.", "r²SCAN+U can choose the wrong magnetic order, or give one to a crystal that really has none."], "caution": "Some of these results are doubtful; see the notes after them.", "structure": {"cell": {"a": 9.191, "b": 5.163, "c": 25.044, "beta": 90.12}, "sites": [["Ba", "2a", 0, 0, 0], ["Ba", "4c", -0.0097, 0.9151, 0.666], ["Mn", "4c", 0.1214, 0.4799, 0.1136], ["Mn", "4c", 0.2041, 0.389, 0.4468], ["Mn", "4c", 0.1838, 0.3773, 0.7778], ["P", "4c", 0.1523, 0.4351, 0.2477], ["P", "4c", 0.1365, 0.4436, 0.5797], ["P", "4c", 0.1788, 0.4538, 0.9114], ["O", "4c", 0.0218, 0.5172, 0.4067], ["O", "4c", 0.004, 0.5025, 0.7347], ["O", "4c", 0.051, 0.553, 0.9455], ["O", "4c", 0.1146, 0.4451, 0.8543], ["O", "4c", 0.1677, 0.14, 0.2504], ["O", "4c", 0.1501, 0.1488, 0.5849], ["O", "4c", 0.1842, 0.124, 0.0847], ["O", "4c", 0.1786, 0.5385, 0.523], ["O", "4c", 0.1854, 0.5416, 0.1911], ["O", "4c", 0.222, 0.1809, 0.9311], ["O", "4c", 0.2599, 0.5825, 0.2841], ["O", "4c", 0.2613, 0.0965, 0.3828]], "relaxed_in": "r²SCAN+U (U = 1.7 eV on Mn)", "starting_structure": "a calculated one from the Open Quantum Materials Database"}, "values": {"sites": {"Ba1": {"Vzz_1e21_V_per_m2": 6.25, "asymmetry": 0.44, "isotope": "137Ba", "quadrupole_coupling_size_MHz": 35.7, "highest_NQR_line_MHz": 18.4}, "Ba2": {"Vzz_1e21_V_per_m2": 4.96, "asymmetry": 0.16, "isotope": "137Ba", "quadrupole_coupling_size_MHz": 28.3, "highest_NQR_line_MHz": 14.2}, "Mn1": {"Vzz_1e21_V_per_m2": -3.55, "asymmetry": 0.86, "Vzz_axis": "along c", "isotope": "55Mn", "quadrupole_coupling_size_MHz": 28.3, "highest_NQR_line_MHz": 7.65}, "Mn2": {"Vzz_1e21_V_per_m2": 3.36, "asymmetry": 0.61, "Vzz_axis": "at 15° to its shortest bond (to O)", "isotope": "55Mn", "quadrupole_coupling_size_MHz": 26.8, "highest_NQR_line_MHz": 7.56}, "Mn3": {"Vzz_1e21_V_per_m2": 3.48, "asymmetry": 0.81, "Vzz_axis": "at 31° to its shortest bond (to O)", "isotope": "55Mn", "quadrupole_coupling_size_MHz": 27.8, "highest_NQR_line_MHz": 7.59}, "P1": {"Vzz_1e21_V_per_m2": 1.01, "asymmetry": 0.8}, "P2": {"Vzz_1e21_V_per_m2": 1.05, "asymmetry": 0.84}, "P3": {"Vzz_1e21_V_per_m2": -0.79, "asymmetry": 0.88}, "O1": {"Vzz_1e21_V_per_m2": 8.07, "asymmetry": 0.36, "isotope": "17O", "quadrupole_coupling_size_MHz": 5.0, "highest_NQR_line_MHz": 1.46}, "O2": {"Vzz_1e21_V_per_m2": 7.91, "asymmetry": 0.35, "isotope": "17O", "quadrupole_coupling_size_MHz": 4.9, "highest_NQR_line_MHz": 1.43}, "O3": {"Vzz_1e21_V_per_m2": 7.43, "asymmetry": 0.29, "isotope": "17O", "quadrupole_coupling_size_MHz": 4.6, "highest_NQR_line_MHz": 1.36}, "O4": {"Vzz_1e21_V_per_m2": 8.38, "asymmetry": 0.47, "isotope": "17O", "quadrupole_coupling_size_MHz": 5.19, "highest_NQR_line_MHz": 1.5}, "O5": {"Vzz_1e21_V_per_m2": 8.66, "asymmetry": 0.16, "isotope": "17O", "quadrupole_coupling_size_MHz": 5.36, "highest_NQR_line_MHz": 1.6}, "O6": {"Vzz_1e21_V_per_m2": 8.57, "asymmetry": 0.16, "isotope": "17O", "quadrupole_coupling_size_MHz": 5.3, "highest_NQR_line_MHz": 1.58}, "O7": {"Vzz_1e21_V_per_m2": 8.85, "asymmetry": 0.14, "isotope": "17O", "quadrupole_coupling_size_MHz": 5.48, "highest_NQR_line_MHz": 1.64}, "O8": {"Vzz_1e21_V_per_m2": 8.25, "asymmetry": 0.57, "isotope": "17O", "quadrupole_coupling_size_MHz": 5.11, "highest_NQR_line_MHz": 1.45}, "O9": {"Vzz_1e21_V_per_m2": 8.49, "asymmetry": 0.46, "isotope": "17O", "quadrupole_coupling_size_MHz": 5.26, "highest_NQR_line_MHz": 1.52}, "O10": {"Vzz_1e21_V_per_m2": 7.63, "asymmetry": 0.46, "isotope": "17O", "quadrupole_coupling_size_MHz": 4.72, "highest_NQR_line_MHz": 1.37}, "O11": {"Vzz_1e21_V_per_m2": 7.49, "asymmetry": 0.18, "isotope": "17O", "quadrupole_coupling_size_MHz": 4.64, "highest_NQR_line_MHz": 1.38}, "O12": {"Vzz_1e21_V_per_m2": 7.44, "asymmetry": 0.21, "isotope": "17O", "quadrupole_coupling_size_MHz": 4.61, "highest_NQR_line_MHz": 1.37}}}, "ground_state": {"method": "r²SCAN+U", "program": "dft", "energy_above_hull_meV_per_atom": 8, "magnetic_order": "ferrimagnetic"}, "notes_on_the_results": {"notes": ["By Löwdin's projections, Mn1's d orbitals hold 5.21 electrons, and dxy + dx²−y² − (dxz + dyz)/2 − dz² is −0.02, with z along the axis of Vzz; Mn2's d orbitals hold 5.21 electrons, and dxy + dx²−y² − (dxz + dyz)/2 − dz² is +0.03, with z along the axis of Vzz; Mn3's d orbitals hold 5.22 electrons, and dxy + dx²−y² − (dxz + dyz)/2 − dz² is +0.02, with z along the axis of Vzz. These counts move charge from anions to cations, so they compare only between sites with like neighbours, and to about 0.03 electron. A positive imbalance makes Vzz more positive, but uneven p orbitals, which aren't counted, often outweigh it.", "Where the asymmetry is near 1, Vzz's sign and axis say little.", "The remaining notes are on the crystal's structure and ground state.", "The crystal lies 8 meV per atom above another structure of this formula, one from our own calculations in space group R-3.", "Its opposed Mn moments are equal, as in an antiferromagnet, and it counts as ferrimagnetic only because no symmetry relates their sites.", "In rougher runs, whose k-points may differ, another magnetic order lies only 2.6 meV per Mn above the one that is given, and has a gap in r²SCAN+U that is about 0.3 eV narrower."]}, "run_times": {"this_property": ["r²SCAN+U single point with electric field gradients (39 atoms, 80 k-points, spin-polarised): 4.8 min on 16 vCPUs (Intel Xeon).", "r²SCAN+U single point (39 atoms, 80 k-points, spin-polarised): 6.1 min on 16 vCPUs (Intel Xeon).", "Together these used 2.9 vCPU-hours."]}}